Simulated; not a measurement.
{"fragment": "BH3", "formula": "BH3", "covered_by": "Me-amd*, 5 in the cell, or 3.1 a nm²", "abbreviations": {"Me-amd": "N,N'-dimethylacetamidinate, C4H9N2"}, "face": "Ru(0001)", "about": "Part of a network of reactions for the thermal atomic layer deposition of Ru on itself. The slab was cut from the crystal at rev-vdW-DF2's lattice (a = 2.711, c = 4.276 Å), and is 6.4 Å thick, with its lowest 50% of atoms held. In rev-vdW-DF2's tests of this slab with Cl, CO and an adatom, a finer k-mesh than the energies' moved an energy of adsorption by up to 0.01 eV (0.5%), a wider cell (where the site was the same) by 0.01 eV (0.6%), and more held layers by 0.07 eV (3.3%), where the percentages are of those energies' mean size.", "method": "Plane-wave PAW DFT in our DFT code. rev-vdW-DF2 made the structures and vibrations, from starts that learned potentials proposed, and r²SCAN+rVV10, optB88-vdW and RPBE are single points on those structures. optB88-vdW is close kin to rev-vdW-DF2, so their agreement shows little. RPBE has no dispersion, so it binds large fragments too weakly, to the slab and to each other. A star marks what is adsorbed. Energies are electronic, with no zero-point energy unless they say so. PET-MAD ran with D3 dispersion. The slab is Ru100, with its lowest 50 atoms held, in a cell of 1.59 nm² by 25 Å, with a dipole correction. Its k-mesh is 2×2 shifted for structures and 3×3 shifted for energies, which are extrapolated from a Gaussian smearing of 0.2 eV. Each energy had a search for lower electronic states. rev-vdW-DF2's also tested for a magnet, and the other methods have spin only where it found one. In a bond or a structure the slab's atoms are marked (s) and the layer's (l), and z is from the slab's highest atom under the layer alone. Atoms count as bonded within 1.22 times the sum of their covalent radii plus 0.1 Å, and hollows of different stacking aren't told apart. Wavenumbers are with the slab held still, so by the reduced mass the stretch of a bond to one of its atoms is too low, by up to about half where that atom is much the lighter. The layer is held still too, so the stretch of a heavy atom's bond to one of its light atoms can be several times too low. The layer's copies are spectators, and whatever the equation names is added to them. Every structure has that same count, which stay whole on the slab but are arranged anew, and its energy is taken against the layer alone, as its own search arranged it, which needn't be the lowest way. What is added can squeeze the spectators into the rest of a small cell, which can cost more than on a wide face at this coverage. Only a metal atom that is added, bare or in a complex, may bond to spectators, and not if one of its ligands is their like. Any other bond to one counts as another species, and so as another step. Whether such a layer would form, or last at a process's temperature, isn't tested here.", "the_layer_alone_in_rev-vdW-DF2": {"copies_by_their_bonds": {"N to 1 Ru (×2)": 3, "N to 1 Ru; N to 2 Ru": 2}}, "known_errors": ["Against 9 binding energies of H, O and small molecules on Ru, Rh and Ir, derived from measurements, the mean absolute error was 0.33 eV (29% of the mean size) in rev-vdW-DF2, 0.49 (43%) in r²SCAN+rVV10, 0.33 (29%) in optB88-vdW and 0.29 (25%) in RPBE. In rev-vdW-DF2, all of them were too strong. RPBE's error is mostly that of NH₃ and two alkanes, which it binds too weakly or not at all. In rev-vdW-DF2, 7 differences between them of over 0.2 eV (0.61 on average) were 25% off, and 100% had the right sign. So rev-vdW-DF2 missed our pass mark (0.2 eV and 25%, with differences under 50% off and 85% right in sign). Trends between faces are barely tested. No measured case had a halogen, a precursor or a large ligand, or was on Mo or a compound.", "That check is of clean faces. Among spectators only two values were checked, water's binding among O on Ru and CO's barrier to burning among O on Rh (with 0.44 of a layer, against the measured 0.5), and the mean absolute error was 0.18 eV (20% of the mean size) in rev-vdW-DF2, 0.33 (37%) in r²SCAN+rVV10, 0.18 (21%) in optB88-vdW and 0.27 (30%) in RPBE. These are too few for a pass.", "A lower arrangement may exist. A fragment that is no step's reactant has seldom had such a start.", "Of 161 random states and tops on covered faces, a search twice as long from another seed found one lower by over 0.1 eV for 29 (18%), by 1.12 eV at most, and only a higher one for 25. It found one for 1 of the 2 that had none.", "In 14 random cases with no spin in the narrower cells, VASP's r²SCAN+rVV10 gave the saddles' heights over their two ends within 0.008 eV of this program's on average (1.0% of their mean size), and 0.04 eV at worst."], "search": "The learned potential PET-MAD relaxed 73 starts, and then 32 changes to the lowest. Some were set aside, as it broke up (1 start). Another learned potential relaxed the lowest again. DFT relaxed 5 of the proposed structures. The given state is from one that was taken from the path of a step.", "reaction": "BH3(g) → BH3*", "its_energy_eV": {"covered": {"rev-vdW-DF2": -2.65, "r²SCAN+rVV10": -2.9, "optB88-vdW": -2.44, "RPBE": -1.75, "range": "1.15 eV, 47% of their mean size (0.46 eV without RPBE)", "signs": "agree"}, "clean": {"rev-vdW-DF2": -3.0, "r²SCAN+rVV10": -3.34, "optB88-vdW": -2.76, "RPBE": -2.37}}, "rise_from_the_clean_face_eV": {"rev-vdW-DF2": 0.35, "r²SCAN+rVV10": 0.44, "optB88-vdW": 0.32, "RPBE": 0.61, "range": "0.29 eV, 67% of their mean size (0.12 eV without RPBE)", "signs": "agree"}, "in_rev-vdW-DF2": {"bonded": "B to 3 Ru; H to 1 Ru (×2)", "bonded_on_the_clean_face": "B to 3 Ru; H to 1 Ru (×3)", "bonds_to_the_slab_Å": {"B1–Ru(s)": [2.21, 2.21, 2.26], "H2–Ru(s)": [1.72], "H4–Ru(s)": [1.74]}, "own_bonds_Å": {"B1–H2": 1.37, "B1–H3": 1.22, "B1–H4": 1.36}, "bader_charge_e": -0.36, "bader_charges_e": {"B1": 0.96, "H2": -0.37, "H3": -0.56, "H4": -0.38}, "work_function_eV": {"the_layer_alone": 2.63, "with_it": 2.66}, "wavenumbers_cm-1": "330 371 482 551 646 753 823 1360 1436 1662 1729 2363", "to_the_nearest_spectators_Å": ["H3–H(l) 2.23", "H4–C(l) 2.66", "B1–N(l) 3.00"], "structure_Å": "B1 0.00 0.00 1.52; H2 1.27 -0.51 1.62; H3 -0.33 -0.24 2.67; H4 0.02 1.36 1.64; Ru(s) 1.32 -0.78 -0.08; Ru(s) -0.07 1.59 -0.09; Ru(s) -1.47 -0.77 0.05; H(l) 0.85 -2.02 3.29; C(l) 2.04 2.69 2.74; N(l) -2.87 -0.82 1.82"}, "notes": ["Some of the clean face's values are from a cell of another width."], "run_times": ["a search for a fragment's layers with the learned potential PET-MAD (220 atoms): 5,787 s on 16 vCPUs (AMD EPYC).", "anneals by molecular dynamics, and relaxations with a learned potential, and not DFT (175 atoms): 136 s on one shared H100.", "relaxations with a learned potential, and not DFT, 2 runs (175 to 179 atoms): 2 to 3 s each on one shared H100.", "rev-vdW-DF2 relaxation of a slab in our DFT code, 9 runs (175 to 179 atoms): 69 to 1,574 s each on 16 vCPUs (AMD EPYC, Intel Xeon).", "rev-vdW-DF2 single point on a slab in our DFT code, with a search for lower electronic states, 3 runs (175 to 179 atoms): 58 to 1,225 s each on 16 vCPUs (AMD EPYC, Intel Xeon).", "a search for a fragment's poses with the learned potential PET-MAD (104 atoms): 178 s on 16 vCPUs (AMD EPYC).", "a search for a fragment's poses among spectators with the learned potential PET-MAD (179 atoms): 1,387 s on 16 vCPUs (Intel Xeon).", "r²SCAN+rVV10 single point on a slab in our DFT code, with a search for lower electronic states, 2 runs (175 to 179 atoms): 311 to 663 s each on 16 vCPUs (AMD EPYC, Intel Xeon).", "optB88-vdW single point on a slab in our DFT code, with a search for lower electronic states, 2 runs (175 to 179 atoms): 117 to 449 s each on 16 vCPUs (AMD EPYC, Intel Xeon).", "RPBE single point on a slab in our DFT code, with a search for lower electronic states, 2 runs (175 to 179 atoms): 86 to 93 s each on 16 vCPUs (AMD EPYC).", "rev-vdW-DF2 force constants of an adsorbate by finite differences in our DFT code (179 atoms): 1,066 s on 16 vCPUs (AMD EPYC)."]}